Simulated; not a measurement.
{"formula": "FeRuPtGa", "space_group": "F-43m", "property": "orbital make-up of the electronic states", "method": {"name": "r²SCAN, with Löwdin's projections of the states", "program": "our DFT code", "known_error": "In our tests on 61 crystals, our DFT code and VASP agreed within 0.05 eV on a centre and 1 point on a share nine times in ten, but another choice of orbitals often changes a share by 10 to 60% of itself, and typically moves a centre by 0.1 eV, or by 0.3 for an early metal's d and 0.7 for a metal's p."}, "notes": ["Our DFT code projects the states on free atoms' orbitals, made orthogonal by Löwdin's method, and our own script averages over energy, so counts and shares are approximate.", "A shell's centre is the mean energy of the middle 80% of its filled states, over all its element's atoms, and its marks are the means around their 10% and 90% points. Its count includes its share of the bonds, so a formally empty shell has one too.", "Energies are from the Fermi level, and states are counted down to −12 eV, or −17 for Ga 4s and Ga 4p. A shell may have gaps between its marks, so its centre is a mean and needn't be a level. Weight in a distant band can pull a mark far out, and the centre too.", "Densities of states are of both spins, and are converged to about 5%, except beside narrow peaks and in dips. Those at the Fermi level are averaged over about 0.1 eV, so beside a steep edge they take in its tail.", "The rest of the states lies in shells that aren't named, such as most elements' outer s, or in no orbital, as between the atoms. Most metals' empty p shells aren't projected on, so their neighbours' counts and shares take in part of that weight.", "These states are calculated without spin–orbit coupling, which would split Pt 5d.", "The remaining notes are on the crystal's structure and ground state.", "The magnetic orders were compared without spin–orbit coupling, which is strong on Ru, and can change which is lowest.", "r²SCAN can give a metal moments that are too large, or that the real one lacks, and can choose the wrong order."], "values": {"filled_shells": {"Fe 3d": {"electrons_per_atom": 6.4, "centre_eV": -4.08, "lower_mark_eV": -6.0, "upper_mark_eV": -1.7}, "Ru 4d": {"electrons_per_atom": 7.5, "centre_eV": -2.85, "lower_mark_eV": -5.9, "upper_mark_eV": -1.3}, "Pt 5d": {"electrons_per_atom": 9.0, "centre_eV": -4.61, "lower_mark_eV": -6.4, "upper_mark_eV": -2.2}, "Ga 4s": {"electrons_per_atom": 1.2, "centre_eV": -8.19, "lower_mark_eV": -10.1, "upper_mark_eV": -3.2}, "Ga 4p": {"electrons_per_atom": 2.4, "centre_eV": -4.81, "lower_mark_eV": -7.5, "upper_mark_eV": -1.9}}, "states_at_the_fermi_level_per_eV_per_atom": 0.37, "mean_states_per_eV_per_atom_in_ranges_from_the_fermi_level": {"−1.5 to 0 eV": 0.37, "−0.3 to 0 eV": 0.29, "0 to 0.3 eV": 0.77, "0 to 1.5 eV": 0.97}, "shares_at_the_fermi_level_percent": {"Fe 3d": 44, "Ru 4d": 19, "Pt 5d": 18, "Ga 4p": 10, "Ga 4s": 1, "the rest": 8}, "states_at_the_fermi_level_per_eV_per_atom_of_its_element": {"Fe 3d": 0.66, "Ru 4d": 0.28, "Pt 5d": 0.26, "Ga 4s": 0.013, "Ga 4p": 0.16}}, "structure": {"cell": {"a": 6.044}, "sites": [["Fe", "4a", 0, 0, 0], ["Ru", "4c", 0.25, 0.25, 0.25], ["Pt", "4d", 0.75, 0.75, 0.75], ["Ga", "4b", 0.5, 0.5, 0.5]], "relaxed_in": "r²SCAN", "starting_structure": "a calculated one from the Alexandria database"}, "ground_state": {"method": "r²SCAN", "program": "our DFT code", "energy_above_hull_meV_per_atom": 0, "magnetic_order": "ferromagnetic"}, "notes_on_the_results": {"notes": ["Within 1.5 eV of the Fermi level the density of states, per eV and atom and averaged over about 0.1 eV, is highest (1.49) at +0.40 eV. It stays above half of that from +0.18 to +0.58 eV. Within 1.5 eV of the Fermi level it is lowest (0.096) at −0.45 eV."]}, "run_times": {"this_property": ["Our DFT code, r²SCAN single point with density of states (4 atoms, 10×10×10 k-mesh, 19×19×19 k-mesh for the density of states, spin-polarised): 59 s on 4 vCPUs (Intel Xeon)."]}}